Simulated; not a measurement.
{"formula": "Ag2MnAlSe4", "space_group": "I-4", "property": "lattice thermal conductivity", "of": {"temperature_K": 300}, "method": {"name": "the phonons' Boltzmann equation with three-phonon, four-phonon and isotope scattering but none by electrons or spins, and wave-like tunnelling between branches, on forces from r²SCAN+rVV10", "program": "The DFT code, phono3py 4.13 and FourPhonon 1.3, with our own scripts for the force constants", "known_error": "In our test on six metals, against the lattice's part in published calculations that have the electrons' scattering, three came within 15% and three were about 2 to 4 times too high, and four carbides and nitrides that we checked for their high values were 4 to 9 times too high."}, "notes": ["The crystal is taken as perfectly ordered, and any mixing of its elements on one kind of site, as in a solid solution, would usually lower the conductivity, and greatly if their masses differ widely.", "The conductivity is a mean over directions, for the perfect lattice as it is at 0 K, whether or not that survives to this temperature.", "The force constants were fitted to the forces in 178 randomly displaced supercells, without the long-range forces of Born charges, which need a gap.", "The forces are those of the ferromagnetic state that was calculated, at 0 K. Heat that the spins carry is left out, and so is their scattering of phonons. That scattering would lower the lattice's part, above all where the spins are disordered.", "The strongest bonds set the cubic forces' share, which says little of a loosely held atom.", "The carriers' medians are weighted by the heat that each mode carries, and that of the free path needn't be the product of the other two. These medians follow whichever modes still carry the heat, so more scattering can raise them.", "Branches are counted from the lowest at each wavevector.", "The phonons' mesh has 1,210 wavevectors, and a listed mode's share of the heat is that of all its equivalent wavevectors together. The modes nearest Γ also stand for the longer waves that the mesh misses, so their shares, and those of the lowest frequencies, depend on the mesh. The four-phonon rates are sampled at random, so the lifetime and share of a mode that is scattered mostly that way can be far off.", "Tunnelling between branches is in the conductivity, and is left out of the shares of the heat and of the medians.", "An element's sites are numbered in the order in which the structure lists them.", "The heat capacity and the diffusivity too are the vibrations' alone.", "The supercells' electrons are smeared by 0.2 eV, which weakens any anomaly that comes from the Fermi surface.", "Wavevectors q are in the reciprocal axes of the conventional cell.", "The remaining notes are on the crystal's structure and ground state.", "Without a U, r²SCAN+rVV10 can turn an insulating sulfide or selenide with moments into a metal, as r²SCAN did GaV₄S₈ in our tests, though most such metals had no gap in HSE06 either.", "r²SCAN+rVV10 can give a metal moments that are too large, or that the real one lacks, and can choose the wrong order."], "caution": "Some of these results are doubtful; see the notes after them.", "values": {"conductivity_W_per_m_K": 0.97, "conductivity_by_axis_W_per_m_K": {"a": 0.98, "b": 0.98, "c": 0.96}, "isotopically_pure_conductivity_W_per_m_K": 0.97, "conductivity_in_100_nm_grains_W_per_m_K": 0.72, "conductivity_by_axis_within_one_100_nm_grain_W_per_m_K": {"a": 0.74, "b": 0.74, "c": 0.68}, "frequency_below_which_heat_is_carried_in_100_nm_grains_cm-1": {"50%": 28, "90%": 93}, "percent_of_heat_by_the_lowest_three_branches_in_100_nm_grains": 58, "lattice_thermal_diffusivity_mm2_per_s": 0.61, "isochoric_heat_capacity_MJ_per_m3_K": 1.59, "heat_carriers": {"median_free_path_nm": 23, "median_speed_km_per_s": 1.4, "median_lifetime_ps": 14, "percent_of_heat_capacity_that_carries_half_the_heat": 0.64}, "frequency_below_which_heat_is_carried_cm-1": {"50%": 21, "90%": 84}, "percent_of_heat_by_frequency_cm-1": {"0 to 10": 16, "10 to 20": 27, "20 to 30": 22, "30 to 40": 8, "40 to 50": 9, "50 to 60": 5, "60 to 70": 2, "70 to 80": 1, "80 to 90": 2, "90 to 100": 4, "over 100": 5}, "percent_of_heat_by_branch": {"1": 25, "2": 27, "3": 17, "4": 3, "5": 10, "6": 4, "7 to 24": 14}, "modes_that_carry_the_most_heat": [{"branch": 2, "at": "q = (1/11, 0, 0)", "equivalent_wavevectors": 4, "frequency_cm-1": 9, "speed_km_per_s": 1.7, "lifetime_ps": 150, "percent_of_heat": 6.3}, {"branch": 3, "at": "q = (1/11, 0, 0)", "equivalent_wavevectors": 4, "frequency_cm-1": 19, "speed_km_per_s": 3.6, "lifetime_ps": 31, "percent_of_heat": 5.5}, {"branch": 3, "at": "q = (0, 0, 1/5)", "equivalent_wavevectors": 2, "frequency_cm-1": 21, "speed_km_per_s": 3.3, "lifetime_ps": 55, "percent_of_heat": 5.1}, {"branch": 1, "at": "q = (1/11, 0, 1/5)", "equivalent_wavevectors": 8, "frequency_cm-1": 9, "speed_km_per_s": 1.1, "lifetime_ps": 92, "percent_of_heat": 3.2}, {"branch": 1, "at": "q = (1/11, 0, 0)", "equivalent_wavevectors": 4, "frequency_cm-1": 9, "speed_km_per_s": 1.6, "lifetime_ps": 80, "percent_of_heat": 3.0}, {"branch": 2, "at": "q = (1/11, 0, 1/5)", "equivalent_wavevectors": 8, "frequency_cm-1": 13, "speed_km_per_s": 1.6, "lifetime_ps": 42, "percent_of_heat": 2.9}, {"branch": 2, "at": "q = (1/11, 1/11, 1/5)", "equivalent_wavevectors": 8, "frequency_cm-1": 12, "speed_km_per_s": 1.4, "lifetime_ps": 49, "percent_of_heat": 2.1}, {"branch": 3, "at": "q = (1/11, 0, 1/5)", "equivalent_wavevectors": 8, "frequency_cm-1": 28, "speed_km_per_s": 2.9, "lifetime_ps": 9.5, "percent_of_heat": 2.1}], "heat_capacity_weighted_anharmonic_linewidth_percent_of_frequency": 4.4, "cubic_forces_at_classical_thermal_displacements_percent_of_harmonic": 25, "four_phonon_percent_of_heat_carrying_phonons_scattering": 29, "tunnelling_percent_of_conductivity": 11}, "structure": {"cell": {"a": 5.897, "c": 11.292}, "sites": [["Ag", "2a", 0, 0, 0], ["Ag", "2c", 0, 0.5, 0.25], ["Mn", "2b", 0, 0, 0.5], ["Al", "2d", 0, 0.5, 0.75], ["Se", "8g", 0.2229, 0.2562, 0.6278]], "relaxed_in": "r²SCAN+rVV10", "starting_structure": "a calculated one from the Alexandria database"}, "ground_state": {"method": "r²SCAN+rVV10", "program": "dft", "energy_above_hull_meV_per_atom": 58, "magnetic_order": "ferromagnetic"}, "notes_on_the_results": {"notes": ["In r²SCAN+rVV10 the crystal has no gap, or one of under 0.1 eV. Heat that electrons carry, which is most of a good metal's, is left out, and so is their scattering of phonons. In our test, InAs, InSb and black phosphorus, whose calculated gaps are under 0.1 eV, came within 13% of their measured conductivities. Cu, TiC and θ-TaN came within 15% of the lattice's part in published calculations that have that scattering, but W was 4 times as high. Al was about 2 to 3.5 times as high as published even without it. TiN, HfN, TaC and NbC, which were checked for their high values, were 4 to 9 times as high as published lattice parts.", "The conductivity would be 42% higher without four-phonon scattering, and 1% lower in the relaxation-time approximation.", "Our own correction for the longest sound waves, which phono3py's mesh samples poorly, gives 14% of the conductivity.", "The grains' walls are taken to scatter every phonon. The conductivity in grains includes 0.11 W/(m K) of tunnelling, which was calculated again with the walls' scattering added to the modes' widths. The values by axis within one grain include tunnelling.", "Tunnelling isn't calculated again for the mean values without four-phonon scattering and with one isotope of each element, but is held at 0.11 W/(m K).", "By the fitted force constants, the lowest optical mode at Γ is 32 cm⁻¹, moving the atoms mostly perpendicular to c, with 62% of its kinetic energy on Ag (33% on Ag2 and 29% on Ag1) and 34% on Se; and the lowest mode of the waves that double the cell, at q = (1/2, 0, 1/2), is 27 cm⁻¹, with 50% of its kinetic energy on Ag (35% on Ag2 and 15% on Ag1) and 40% on Se. Under 40 cm⁻¹ the fit can be off by tens of cm⁻¹, and can hide a weak instability. A mode can be low because its atoms are heavy, so these shares needn't show which atom is held most loosely.", "At 300 K its phonons are strongly damped. Heat then also shifts their frequencies, which is left out, and can change the value by a third or more.", "A separate calculation of its harmonic spectrum, by frozen waves, found no imaginary mode at its own wavevectors.", "The remaining notes are on the crystal's structure and ground state.", "The Mn ions lie on a symmetry axis and, by a rough count from the net moment, may have their d level partly filled. Uniform strains that split it led to no clearly lower state, but no run started from a Jahn–Teller distortion that alternates from ion to ion. So r²SCAN+rVV10 could have missed a gap that needs such a distortion, or an order of the orbitals or charges."]}, "run_times": {"this_property": ["Drawing of randomly displaced supercells: 1 s on 4 vCPUs (AMD EPYC).", "r²SCAN+rVV10 single point, 182 runs (spin-polarised): from 20 s (24 atoms, 40 k-points) to 2.9 min (40 atoms, 30 k-points) on 16 vCPUs, summing to 2.5 h.", "phono3py and FourPhonon, phonon Boltzmann transport with three-phonon scattering and randomly sampled four-phonon processes, after a fit of force constants to given forces (8 atoms, 1,210 three-phonon q-points): 2.4 min on 16 vCPUs (AMD EPYC).", "Together these used 40 vCPU-hours."]}}